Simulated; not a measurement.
{"formula": "Li5Fe5Ti2O12", "space_group": "C2", "property": "Bader charges", "method": {"name": "r²SCAN+U (U = 2.5 eV on Fe and 1.4 eV on Ti), with Bader's analysis of the density", "program": "our DFT code", "known_error": "In our tests on over 100 crystals, our DFT code's and VASP's mean charges of an element differed by 0.01 e in the median, and by about 0.3 e at most, in perchlorates, where our DFT code's match a calculation with all the electrons."}, "notes": ["Sites are numbered by element in the order of the structure's list, and are given only where an element's atoms differ by 0.05 e or more.", "A Bader charge is not an oxidation state: in a salt it's usually smaller, and in an alloy it also counts how the atoms share the space.", "Our own script averages the atoms' charges, and gives any maximum of the density on a bond between two like atoms of a non-metal or metalloid to those atoms.", "The remaining notes are on the crystal's structure and ground state.", "In our tests on oxides, the gap in r²SCAN with a U missed measured ones by 0.5 eV on average, and was about as often too wide as too narrow.", "r²SCAN+U can choose the wrong magnetic order, or give one to a crystal that really has none."], "caution": "The crystal's structure or ground state is in some doubt; see the notes after the results.", "values": {"mean_charges_e": {"Li": 0.9, "Fe": 1.52, "Ti": 2.34, "O": -1.4}, "charges_of_unlike_sites_e": {"Fe1": 1.88, "Fe2": 1.43, "Fe3": 1.43, "Fe4": 1.44}, "mean_basin_volumes_Å3": {"Li": 3.0, "Fe": 8.8, "Ti": 6.7, "O": 12.8}}, "structure": {"cell": {"a": 5.142, "b": 9.008, "c": 9.951, "beta": 101.16}, "sites": [["Li", "2a", 0, 0, 0], ["Li", "4c", 0.2507, 0.8309, 0.248], ["Li", "4c", 0.2486, 0.0036, 0.7539], ["Fe", "2a", 0, 0.3351, 0], ["Fe", "2b", 0, 0.4981, 0.5], ["Fe", "2b", 0, 0.8376, 0.5], ["Fe", "4c", 0.2508, 0.1632, 0.2481], ["Ti", "2a", 0, 0.6637, 0], ["Ti", "2b", 0, 0.1596, 0.5], ["O", "4c", 0.111, 0.0144, 0.3724], ["O", "4c", 0.1202, 0.3227, 0.3875], ["O", "4c", 0.1048, 0.5037, 0.8867], ["O", "4c", 0.1293, 0.8164, 0.8813], ["O", "4c", 0.1462, 0.6631, 0.3824], ["O", "4c", 0.1426, 0.1763, 0.8873]], "relaxed_in": "r²SCAN+U (U = 2.5 eV on Fe and 1.4 eV on Ti)", "starting_structure": "a calculated one from the Materials Project"}, "ground_state": {"method": "r²SCAN+U", "program": "our DFT code", "energy_above_hull_meV_per_atom": 28, "magnetic_order": "antiferromagnetic"}, "notes_on_the_results": {"notes": ["The remaining notes are on the crystal's structure and ground state.", "The lowest calculated mixture of competing phases rests on the fitted energy of Fe, with which that metal's compounds are usually off by 0.1 eV for each of its atoms, and seldom by over 0.3. Alloys and other metal-rich compounds of Fe are left out in r²SCAN+U, and one of them might lower the mixture."]}, "run_times": {"this_property": ["Our DFT code, r²SCAN+U single point with Bader charges (48 atoms, 90 k-points, spin-polarised): 4.1 min on 16 vCPUs (Intel Xeon)."]}}